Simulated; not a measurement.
{"formula": "Mg2CdSe3", "space_group": "Cc", "property": "electric field gradients and quadrupole couplings", "method": {"name": "r²SCAN+rVV10", "program": "dft", "known_error": "In our tests on 74 crystals, 83 quadrupole couplings of various elements lay typically 10% from the measured ones, and within 25% four times in five, though small ones can be far off."}, "notes": ["The gradients are for atoms at rest. Vzz is the tensor's principal value of largest size. A coupling is the size of eQVzz/h, for the isotope's tabulated quadrupole moment Q (Stone, IAEA, INDC(NDS)-0833, 2021). A site's number counts its element's sites in the structure's order.", "The remaining notes are on the crystal's structure and ground state.", "The gap in r²SCAN+rVV10 is typically 20 to 30% too narrow, by our tests."], "caution": "Some of these results are doubtful; see the notes after them.", "structure": {"cell": {"a": 7.326, "b": 12.69, "c": 7.331, "beta": 109.49}, "sites": [["Mg", "4a", 0, 0.0829, 0], ["Mg", "4a", 0.002, 0.2487, 0.5], ["Cd", "4a", 0.0019, 0.4151, 0.001], ["Se", "4a", 0.3708, 0.0875, 0.1184], ["Se", "4a", 0.3732, 0.2551, 0.6288], ["Se", "4a", 0.3851, 0.4168, 0.1291]], "relaxed_in": "r²SCAN+rVV10", "starting_structure": "a calculated one from the Alexandria database"}, "values": {"sites": {"Mg1": {"Vzz_1e21_V_per_m2": -0.138, "asymmetry": 0.48, "Vzz_axis": "at 44° to its shortest bond (to Se)", "isotope": "25Mg", "quadrupole_coupling_size_MHz": 0.664, "highest_NQR_line_MHz": 0.191}, "Mg2": {"Vzz_1e21_V_per_m2": 0.068, "asymmetry": 0.93, "Vzz_axis": "at 58° to its shortest bond (to Se)", "isotope": "25Mg", "quadrupole_coupling_size_MHz": 0.325, "highest_NQR_line_MHz": 0.087}, "Cd": {"Vzz_1e21_V_per_m2": 0.38, "asymmetry": 0.31}, "Se1": {"Vzz_1e21_V_per_m2": -7.32, "asymmetry": 0.83}, "Se2": {"Vzz_1e21_V_per_m2": 7.04, "asymmetry": 0.08}, "Se3": {"Vzz_1e21_V_per_m2": 7.25, "asymmetry": 0.08}}}, "ground_state": {"method": "r²SCAN+rVV10", "program": "dft", "energy_above_hull_meV_per_atom": 17, "magnetic_order": "none"}, "notes_on_the_results": {"notes": ["Where the asymmetry is near 1, Vzz's sign and axis say little."]}, "run_times": {"this_property": ["r²SCAN+rVV10 single point with electric field gradients (12 atoms, 5×5×5 k-mesh): 11 s on 16 vCPUs (AMD EPYC)."]}}